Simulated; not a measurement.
{"formula": "Sr5OSe4", "space_group": "I4", "property": "lattice thermal conductivity", "of": {"temperature_K": 600}, "method": {"name": "the phonons' Boltzmann equation with three-phonon, four-phonon and isotope scattering, and wave-like tunnelling between branches, on forces from r²SCAN+rVV10", "program": "The DFT code, phono3py 4.13 and FourPhonon 1.3, with our own scripts for the force constants", "known_error": "In our tests near 300 K, some in PBEsol, crystals that were too anharmonic for this method or had imaginary modes came out at 0.3 to 4 times the measured value."}, "notes": ["The crystal is taken as perfectly ordered, and any mixing of its elements on one kind of site, as in a solid solution, would usually lower the conductivity, and greatly if their masses differ widely.", "An element's sites are numbered in the order in which the structure lists them.", "Wavevectors q are in the reciprocal axes of the conventional cell.", "The remaining notes are on the crystal's structure and ground state.", "The gap in r²SCAN+rVV10 is typically 20 to 30% too narrow, by our tests."], "caution": "Some of these results are doubtful; see the notes after them.", "values": {"conductivity_W_per_m_K": null}, "structure": {"cell": {"a": 9.5, "c": 6.189}, "sites": [["Sr", "2a", 0, 0, 0], ["Sr", "8c", 0.0897, 0.2728, 0.441], ["O", "2a", 0, 0, 0.3921], ["Se", "8c", 0.0937, 0.2998, 0.9382]], "relaxed_in": "r²SCAN+rVV10", "starting_structure": "a calculated one from the Alexandria database"}, "ground_state": {"method": "r²SCAN+rVV10", "program": "dft", "energy_above_hull_meV_per_atom": 109, "magnetic_order": "none"}, "notes_on_the_results": {"notes": ["The conductivity isn't settled, since at 600 K the calculated widths of its phonons are on average 28.3% of their frequencies, counting none as over 100%, and we trust this perturbation theory only up to 8%. Without four-phonon scattering, whose calculated rates are unsure once they are so high, the mean width would be 9.1%. The fitted force constants give no imaginary phonon.", "The solution itself came to 0.60 W/(m K), as a mean over directions. That and the figures below may be far off, and count as no values. In our tests, crystals that were too anharmonic mostly came out at 0.4 to 0.9 times their measured conductivities, but CuI at 4 times. The force constants were fitted to the forces in 142 randomly displaced supercells, with Born charges found by perturbation theory with r²SCAN.", "The conductivity is the same in every direction, to within 0.1%.", "The heat capacity is 1.47 MJ/(m³ K). In displacements as large as classical thermal motion's, the cubic forces are 24% of the harmonic ones. The strongest bonds set that figure, which says little of a loosely held atom. Over all the modes, most of which carry little heat, the phonons' widths are on average 28.3% of their frequencies, and would be 9.1% without four-phonon scattering. Four-phonon collisions make 36% of the scattering of those that carry the heat.", "Half of the heat is carried by phonons below 33 cm⁻¹, and nine tenths below 160, in a spectrum that reaches 337 and whose widest gap runs from 267 to 293. Half is carried by free paths of over 5.6 nm, in modes that hold 0.49% of the heat capacity. Half is carried by phonons that are faster than 2.2 km/s, and half by those that live longer than 1.8 ps. These medians follow whichever modes still carry the heat, so more scattering can raise them.", "By frequency, in steps of 50 cm⁻¹ from zero, the shares of the heat are 63, 12, 14, 5, 1 and 0%, with 5% above 300. By branch, counted from the lowest at each wavevector, the first 6 carry 36, 18, 12, 1, 0 and 1%, and the other 24 together 31%.", "These are the 8 modes with the largest shares of the heat on this mesh of 882 wavevectors, each with its number of equivalent wavevectors, its frequency, speed and lifetime, and their joint share: branch 1 at q = (1/7, 0, 0), ×4, 11 cm⁻¹, 2.2 km/s, 57 ps, 11.1%; branch 1 at q = (1/7, 1/7, 0), ×4, 16 cm⁻¹, 2.2 km/s, 32 ps, 5.5%; branch 3 at q = (1/7, 0, 1/9), ×8, 33 cm⁻¹, 4.1 km/s, 2.9 ps, 3.7%; branch 2 at q = (0, 0, 1/9), ×2, 14 cm⁻¹, 2.2 km/s, 28 ps, 3.3%; branch 3 at q = (0, 0, 1/9), ×2, 28 cm⁻¹, 4.5 km/s, 4.9 ps, 2.4%; branch 1 at q = (1/7, 0, 1/9), ×8, 19 cm⁻¹, 2.5 km/s, 4.9 ps, 2.3%; branch 1 at q = (0, 0, 1/9), ×2, 13 cm⁻¹, 2.2 km/s, 17 ps, 2.1%; branch 1 at q = (2/7, 1/7, 0), ×4, 25 cm⁻¹, 2.2 km/s, 13 ps, 1.8%. The modes nearest Γ also stand for the longer waves that the mesh misses, so their shares, and those of the lowest frequencies, depend on the mesh. The four-phonon rates are sampled at random, so the lifetime and share of a mode that is scattered mostly that way can be far off.", "It would be 46% higher without four-phonon scattering, the same with one isotope of each element, and the same by relaxation times. Tunnelling between modes gives 52% of it, or 0.31 W/(m K), which is left out of the shares of the heat above. Our own correction for the longest sound waves, which phono3py's mesh samples poorly, gives 7% of the conductivity. In grains of 100 nm, whose walls scatter every phonon, it is 0.55 W/(m K), or 92% as much. That includes 0.31 W/(m K) of tunnelling, which was calculated again with the walls' scattering added to the modes' widths. Of the heat in those grains, tunnelling aside, half is carried below 41 cm⁻¹ and nine tenths below 168, and the lowest three branches carry 59%. With tunnelling, the conductivity within such a grain is 0.55 W/(m K) along a, 0.55 along b and 0.57 along c. Tunnelling isn't calculated again for the mean values without four-phonon scattering and with one isotope of each element, but is held at 0.31 W/(m K).", "By the fitted force constants, the lowest optical mode at Γ is 54 cm⁻¹, moving the atoms mostly perpendicular to c, with 97% of its kinetic energy on Sr (97% on Sr2); and the lowest mode of the waves that double the cell, at q = (1/2, 1/2, 0), is 47 cm⁻¹, with 81% of its kinetic energy on Sr (79% on Sr2) and 19% on Se. A mode can be low because its atoms are heavy, so these shares needn't show which atom is held most loosely.", "At 600 K its phonons are strongly damped. Heat then also shifts their frequencies, which is left out, and can change the value by a third or more.", "A separate calculation of its harmonic spectrum, by frozen waves, found no imaginary mode at its own wavevectors."]}, "run_times": {"this_property": ["Drawing of randomly displaced supercells: 1 s on 4 vCPUs (Intel Xeon).", "r²SCAN+rVV10 single point, 132 runs: from 4 s (40 atoms, 4 k-points) to 38 s (40 atoms, 2×2×2 k-mesh) on 16 vCPUs, summing to 24 min.", "r²SCAN+rVV10 single point, 14 runs: from 18 s to 22 s (both of those: 30 atoms, 4 k-points) on 4 vCPUs (Intel Xeon), summing to 4.8 min.", "r²SCAN DFPT permittivity and Born charges with their ground state (10 atoms, 32 k-points, further k-points of its own for the field's response): 9 s on 16 vCPUs (AMD EPYC).", "phono3py and FourPhonon, phonon Boltzmann transport with three-phonon scattering and randomly sampled four-phonon processes, after a fit of force constants to given forces (10 atoms, 882 three-phonon q-points): 3.5 min on 16 vCPUs (Intel Xeon).", "Together these used 7.7 vCPU-hours."]}}